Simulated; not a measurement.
{"formula": "LiMn(PO4)(OH)", "space_group": "P-1", "property": "Bader charges", "method": {"name": "r²SCAN+U (U = 1.7 eV on Mn), with Bader's analysis of the density", "program": "our DFT code", "known_error": "In our tests on over 100 crystals, our DFT code's and VASP's mean charges of an element differed by 0.01 e in the median, and by about 0.3 e at most, in perchlorates, where our DFT code's match a calculation with all the electrons."}, "notes": ["Sites are numbered by element in the order of the structure's list, and are given only where an element's atoms differ by 0.05 e or more.", "A Bader charge is not an oxidation state: in a salt it's usually smaller, and in an alloy it also counts how the atoms share the space.", "Our own script averages the atoms' charges, and gives any maximum of the density on a bond between two like atoms of a non-metal or metalloid to those atoms.", "The remaining notes are on the crystal's structure and ground state.", "In our tests on oxides, the gap in r²SCAN with a U missed measured ones by 0.5 eV on average, and was about as often too wide as too narrow.", "r²SCAN+U can choose the wrong magnetic order, or give one to a crystal that really has none."], "structure": {"cell": {"a": 5.116, "b": 5.469, "c": 7.145, "alpha": 106.31, "beta": 108.09, "gamma": 101.35}, "sites": [["Li", "2i", 0.2496, 0.6146, 0.1771], ["Mn", "1a", 0, 0, 0], ["Mn", "1b", 0, 0, 0.5], ["H", "2i", 0.3583, 0.0808, 0.3468], ["P", "2i", 0.3284, 0.6247, 0.7652], ["O", "2i", 0.1219, 0.6407, 0.8805], ["O", "2i", 0.1553, 0.9613, 0.2768], ["O", "2i", 0.2847, 0.7674, 0.6087], ["O", "2i", 0.3148, 0.3287, 0.6614], ["O", "2i", 0.3561, 0.2528, 0.0658]], "relaxed_in": "r²SCAN+U (U = 1.7 eV on Mn)", "starting_structure": "a calculated one from the Materials Project"}, "values": {"mean_charges_e": {"Li": 0.91, "Mn": 1.93, "H": 0.63, "P": 3.88, "O": -1.47}, "charges_of_unlike_sites_e": {"O1": -1.59, "O2": -1.24, "O3": -1.55, "O4": -1.49, "O5": -1.48}, "mean_basin_volumes_Å3": {"Li": 3.1, "Mn": 7.9, "H": 1.5, "P": 2.8, "O": 14.3}}, "ground_state": {"method": "r²SCAN+U", "program": "our DFT code", "energy_above_hull_meV_per_atom": 0, "magnetic_order": "antiferromagnetic"}, "run_times": {"this_property": ["Our DFT code, r²SCAN+U single point with Bader charges (36 atoms, 120 k-points, spin-polarised): 2.3 min on 16 vCPUs (Intel Xeon)."]}}